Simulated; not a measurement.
{"formula": "TiMo3N4", "space_group": "Pm-3m", "property": "shifts of the vibrations at Γ with pressure", "method": {"name": "harmonic modes at Γ, from force constants by displacements in r²SCAN, in cells with 2% less and more volume, with the shape and atoms relaxed, in the same magnetic order", "program": "The DFT code, with our own scripts for the modes and their slopes", "known_error": "In our only test on a metal, Sb, the slope was nearly twice the measured one, while in 14 insulators without moments, half of 62 measured slopes, all under 10 cm⁻¹ per GPa, were met within 0.4."}, "notes": ["A Grüneisen parameter is −d ln ν/d ln V, and a slope is that times the frequency over the bulk modulus, both at zero pressure and 0 K.", "A line whose frequency is imaginary or zero is given no shift.", "The magnetic order lowers the symmetry, and so splits some lines. Their means are given.", "A negative frequency is an imaginary one.", "The k-points can move a metal's low modes far: in our tests a denser mesh raised one by half in one metal, and made a large imaginary one real in another."], "caution": "Some of these results are doubtful; see the notes after them.", "structure": {"cell": {"a": 4.32}, "sites": [["Ti", "1a", 0, 0, 0], ["Mo", "3c", 0, 0.5, 0.5], ["N", "1b", 0.5, 0.5, 0.5], ["N", "3d", 0.5, 0, 0]], "relaxed_in": "r²SCAN", "starting_structure": "an ordered model of a disordered alloy, made by putting other elements into a structure from the Materials Project or the Crystallography Open Database and relaxing it with the learned potential PET-OMat"}, "values": {"highest_mode_slope_cm-1_per_GPa": null, "highest_mode_gruneisen_parameter": null, "least_gruneisen_parameter_of_modes_from_50_cm-1": null, "modes": [{"frequency_cm-1": -296, "symmetry": "T1u", "allowed_in": "infrared", "gruneisen_parameter": null, "slope_cm-1_per_GPa": null, "kinetic_energy_and_motion": "Mo 74%, N 26%"}, {"frequency_cm-1": -170, "symmetry": "T2u", "allowed_in": "neither Raman nor infrared", "gruneisen_parameter": null, "slope_cm-1_per_GPa": null, "kinetic_energy_and_motion": "Mo 88%"}, {"frequency_cm-1": -113, "symmetry": "T1u", "allowed_in": "infrared", "gruneisen_parameter": null, "slope_cm-1_per_GPa": null, "kinetic_energy_and_motion": "Ti 69%, Mo 18%"}, {"frequency_cm-1": 279, "symmetry": "T1u", "allowed_in": "infrared", "gruneisen_parameter": null, "slope_cm-1_per_GPa": null, "kinetic_energy_and_motion": "N 78%"}, {"frequency_cm-1": 360, "symmetry": "T1u", "allowed_in": "infrared", "gruneisen_parameter": null, "slope_cm-1_per_GPa": null, "kinetic_energy_and_motion": "N 85%; stretches Mo–N and Ti–N"}, {"frequency_cm-1": 450, "symmetry": "T2u", "allowed_in": "neither Raman nor infrared", "gruneisen_parameter": null, "slope_cm-1_per_GPa": null, "kinetic_energy_and_motion": "N 88%; stretches Mo–N"}, {"frequency_cm-1": 454, "symmetry": "T1u", "allowed_in": "infrared", "gruneisen_parameter": null, "slope_cm-1_per_GPa": null, "kinetic_energy_and_motion": "N 81%, Mo 18%; stretches Mo–N"}], "bulk_modulus_GPa": 286}, "ground_state": {"method": "r²SCAN", "program": "dft", "energy_above_hull_meV_per_atom": 311, "magnetic_order": "ferrimagnetic"}, "notes_on_the_results": {"notes": ["If it's really a metal, free electrons largely hide the infrared lines.", "An imaginary frequency means that in r²SCAN the crystal would distort along that vibration. Moving the atoms along the vibration at 296i cm⁻¹ would lower the space group to P4mm, R3m or Amm2, or further, depending on how its components are combined.", "No shift counts as a value, since the structure is unstable as calculated.", "Its harmonic spectrum, by frozen waves, has a mode of 298i cm⁻¹ at Γ, so the crystal may distort at 0 K, and all of this is for the undistorted structure. r²SCAN can invent an imaginary mode in a magnetic metal: in our test it gave a stable ferromagnet (hcp Co) a large one, in two programs. But 22% of the modes in its spectrum are imaginary, against 1% in that test.", "The remaining notes are on the crystal's structure and ground state.", "Only some starts reach its moments, and DFT often gives such a metal moments that the real one lacks, so this one's may not be real."]}, "run_times": {"this_property": ["r²SCAN relaxation in a fixed cell, 5 runs (8 atoms, 1,024 k-points, spin-polarised, 1 step): 7 to 11 s each on 16 vCPUs (AMD EPYC), summing to 45 s.", "r²SCAN finite-difference Γ-point phonons with their ground state, 3 runs (8 atoms, 1,024 k-points, spin-polarised): 3.2 to 6.3 min each on 16 vCPUs, summing to 13 min.", "Together these used 3.7 vCPU-hours."]}}